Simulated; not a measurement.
{"formula": "Sc2SiC", "space_group": "C2/c", "property": "orbital make-up of the electronic states", "method": {"name": "r²SCAN, with Löwdin's projections of the states", "program": "our DFT code", "known_error": "In our tests on 61 crystals, our DFT code and VASP agreed within 0.05 eV on a centre and 1 point on a share nine times in ten, but another choice of orbitals often changes a share by 10 to 60% of itself, and typically moves a centre by 0.1 eV, or by 0.3 for an early metal's d and 0.7 for a metal's p."}, "notes": ["Our DFT code projects the states on free atoms' orbitals, made orthogonal by Löwdin's method, and our own script averages over energy, so counts and shares are approximate.", "A shell's centre is the mean energy of the middle 80% of its filled states, over all its element's atoms, and its marks are the means around their 10% and 90% points. Its count includes its share of the bonds, so a formally empty shell has one too.", "Energies are from the Fermi level, and states are counted down to −17 eV. A shell may have gaps between its marks, so its centre is a mean and needn't be a level. Weight in a distant band can pull a mark far out, and the centre too.", "Densities of states are of both spins, and are converged to about 5%, except beside narrow peaks and in dips. Those at the Fermi level are averaged over about 0.1 eV, so beside a steep edge they take in its tail.", "The rest of the states lies in shells that aren't named, such as most elements' outer s, or in no orbital, as between the atoms. Most metals' empty p shells aren't projected on, so their neighbours' counts and shares take in part of that weight.", "The d shell of Sc is wide enough to take in part of the neighbours' states, so its weight in the filled states and at the Fermi level can be too high."], "caution": "The crystal's structure or ground state is in some doubt; see the notes after the results.", "structure": {"cell": {"a": 10.074, "b": 5.714, "c": 14.263, "beta": 103.39}, "sites": [["Sc", "8f", 0.0534, 0.0705, 0.9086], ["Sc", "8f", 0.1122, 0.4116, 0.0867], ["Sc", "8f", 0.2215, 0.4145, 0.4123], ["Si", "4e", 0, 0.3324, 0.25], ["Si", "8f", 0.2065, 0.112, 0.2501], ["C", "4c", 0.25, 0.25, 0], ["C", "8f", 0.0815, 0.2441, 0.504]], "relaxed_in": "r²SCAN", "starting_structure": "a calculated one from the Open Quantum Materials Database"}, "values": {"filled_shells": {"Sc 3d": {"electrons_per_atom": 1.7, "centre_eV": null, "lower_mark_eV": null, "upper_mark_eV": -0.8}, "Si 3p": {"electrons_per_atom": 3.1, "centre_eV": null, "lower_mark_eV": null, "upper_mark_eV": -0.7}, "C 2p": {"electrons_per_atom": 3.5, "centre_eV": -2.02, "lower_mark_eV": -3.3, "upper_mark_eV": -1.2}}, "states_at_the_fermi_level_per_eV_per_atom": 0.11, "mean_states_per_eV_per_atom_in_ranges_from_the_fermi_level": {"−1.5 to 0 eV": 0.56, "−0.3 to 0 eV": 0.16, "0 to 0.3 eV": 0.2, "0 to 1.5 eV": 0.4}, "shares_at_the_fermi_level_percent": {"Sc 3d": 59, "Si 3p": 26, "C 2p": 4, "the rest": 11}, "states_at_the_fermi_level_per_eV_per_atom_of_its_element": {"Sc 3d": 0.13, "Si 3p": 0.12, "C 2p": 0.016}}, "ground_state": {"method": "r²SCAN", "program": "our DFT code", "energy_above_hull_meV_per_atom": 86, "magnetic_order": "none"}, "notes_on_the_results": {"notes": ["Part of Sc 3d lies far down, among the s bands, which pull its lower mark down to −7.4 eV, and can pull its centre too, which comes out at −2.26 eV, so neither is given as a value.", "Part of Si 3p lies far down, among the s bands, which pull its lower mark down to −6.7 eV, and can pull its centre too, which comes out at −2.68 eV, so neither is given as a value.", "Within 1.5 eV of the Fermi level the density of states, per eV and atom and averaged over about 0.1 eV, is highest (1.46) at −1.25 eV. It stays above half of that from −2.23 to −1.07 eV, which reaches beyond those 1.5 eV. Within 1.5 eV of the Fermi level it is lowest (0.097) at −0.05 eV.", "The remaining notes are on the crystal's structure and ground state.", "The crystal's relaxation moved far from the starting structure."]}, "run_times": {"this_property": ["Our DFT code, r²SCAN single point with density of states (24 atoms, 147 k-points, 980-point k-mesh for the density of states): 2.4 min on 16 vCPUs (Intel Xeon)."]}}